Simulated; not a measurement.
{"formula": "CaIn4SnS8", "space_group": "R3m", "property": "plasma frequency and Fermi velocity", "method": {"name": "r²SCAN+rVV10", "program": "The DFT code and BoltzTraP2 26.3.1", "known_error": "In our tests on 28 metals, its plasma frequencies missed the measured ones by 13% in the median and were mostly too high, most of all in the magnets Fe and FeSn, at 1.7 and 2.6 times the measured."}, "notes": ["BoltzTraP2 interpolated the bands from 80 irreducible k-points. The sums over the Fermi surface are at 300 K, without spin–orbit coupling. The plasma frequency is Drude's, unscreened. All electrons are taken to have one mean free path λ, which isn't calculated. Correlations that make electrons heavier are left out."], "values": {"plasma_frequency_eV": 1.61, "rms_fermi_velocity_1e5_m_per_s": 2.96, "resistivity_times_mean_free_path_1e-16_ohm_m2": 77.3, "lowest_plasma_frequency_eV": 1.48, "highest_plasma_frequency_eV": 1.83, "resistivity_times_mean_free_path_along_best_axis_1e-16_ohm_m2": 58.8, "resistivity_times_mean_free_path_along_worst_axis_1e-16_ohm_m2": 91.8}, "structure": {"cell": {"a": 7.86, "c": 19.383}, "sites": [["Ca", "3a", 0, 0, 0], ["In", "3a", 0, 0, 0.2425], ["In", "9b", 0.1698, 0.8302, 0.4569], ["Sn", "3a", 0, 0, 0.6286], ["S", "3a", 0, 0, 0.3799], ["S", "3a", 0, 0, 0.8626], ["S", "9b", 0.1537, 0.8463, 0.717], ["S", "9b", 0.1734, 0.8266, 0.1984]], "relaxed_in": "r²SCAN+rVV10", "starting_structure": "a calculated one from the Alexandria database"}, "ground_state": {"method": "r²SCAN+rVV10", "program": "dft", "energy_above_hull_meV_per_atom": 105, "magnetic_order": "none"}, "notes_on_the_results": {"notes": ["The plasma frequency is 1.48 eV in the ab plane and 1.83 along c, with a root mean square of 1.61. On their own k-mesh, these sums have 0.28 states per eV and atom at the Fermi level.", "The resistivity times λ is 91.8 × 10⁻¹⁶ Ω m² in the ab plane and 58.8 along c, with a harmonic mean of 77.3.", "The remaining notes are on the crystal's structure and ground state.", "The ground state's Fermi level lies about 1.6 eV above a gap of about 0.4 eV, with 2 electrons between them for every 14 atoms."]}, "run_times": {"this_property": ["r²SCAN+rVV10 single point with band energies, 3 runs (14 atoms, 5×5×5 k-mesh): from 11 s (bands at 32 k-points) to 31 s (bands at 320 k-points) on 16 vCPUs (AMD EPYC), summing to 58 s.", "BoltzTraP2, band interpolation and Boltzmann transport, 2 runs (14 atoms, 4 bands): 2 s (80 irreducible k-points) and 3 s (32 irreducible k-points) on 4 vCPUs (AMD EPYC).", "Together these used 16 vCPU-minutes."]}}